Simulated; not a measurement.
{"material": "amorphous Al₀.₆Sm₀.₄O₁.₅ on GaN", "family": "amorphous insulators on GaN and silicon carbide", "design": {"channel": "GaN", "host": "Al", "guest": "Sm", "share": 0.4, "nitrogen": 0}, "what": "one periodic stack of amorphous Al₀.₆Sm₀.₄O₁.₅ and GaN(0001), with two interfaces", "formula": "Al29Ga120Sm19H18N120O81", "method": "Quenched from the melt with the learned potential PET-MAD, and partly relaxed in r²SCAN (our DFT code) with the channel's inner planes held. The barriers use this stack's line-up, HSE06 edges for the channel, and dielectric-dependent PBE0 edges for the vibrating glass. The channel is two mirrored halves, whose backs are capped with hydrogen and face each other across a gap.", "check_against_measurements": {"summary": "Barriers for holes were compared with 18 photoemission values from three groups, mostly of simple oxides on GaN. A change of insulator within one group's values was 0.63 eV off, against 1.03 eV for predicting no change, but among the metal oxides alone it was hardly better than predicting no change. Barriers for electrons failed the same check (1.6 eV off, no better than no change), and oxynitrides, the interface's own dipole and the other properties are unchecked.", "properties": {"barrier for holes": {"bar": "missed, with an error in a change of 0.63 eV, where 0.5 was allowed and predicting no change gives 1.03", "least_change_taken_as_resolved": "0.65 eV"}}, "failed": {"barrier for electrons": "an error in a change of 1.63 eV, against a bar of 0.50 and 1.60 for predicting no change"}}, "known_limit": "Against 12 measured cases on GaN and SiC, ten of this method's conduction edges were within about 0.8 eV, as often high as low. MgO's was about 3 eV too low, and that of an oxide of Al and Ti 1.5 eV too high. So a change in the barrier for electrons between insulators was no better than predicting none. Where our DFT code holds a lanthanide's 4f shell in the core, it uses pslibrary's PAW files with an added f projector. That projector was set by agreement with VASP, so a repeat in VASP isn't wholly independent.", "caveats": ["The learned potential treated Sm as Y. DFT has Sm with its 4f shell in the core, so the edges leave out any 4f levels.", "By our own rule, a cell is partly crystallised if its cations' strongest Bragg peak is over half a perfect crystal's. Glassy ones have 0.15 to 0.4 of it, and some lie between.", "The hybrid's gaps of these glasses can miss those of real films by about 2 eV either way. Silica's is 9.9 eV against a measured 8.9 (Afanas'ev and Stesmans, 2000), and MgO's barriers on GaN are 2.3 eV for holes and 0.1 for electrons, against a measured 1.2 and 2.8 (Supardan and colleagues, 2019)."], "against_photoemission": "This very pair wasn't compared. In the check's Al₂O₃ on GaN, the insulator's conduction edge over the channel's valence edge is 0.13 eV above the median of 3 series of measurements (whose values span 0.8 eV), and the barrier for holes is within 0.1 eV of the median of 2 series of measurements (whose values span 0.8 eV). In the check's Al₀.₆₄Ti₀.₃₆O₁.₆₈ on GaN, the insulator's conduction edge over the channel's valence edge is 1.55 eV above one group's measured value, and the barrier for holes is 0.66 eV above one group's measured value. This design may miss by another amount.", "quench_ps": 13.8, "partly_crystallised": false, "strongest_bragg_peak_of_the_cations": 0.186, "barriers_ev": {"electrons": 2.014, "holes": 1.025}, "r2scan_gap_at_one_k_point_ev": 2.103, "largest_force_left_ev_angstrom": 0.113, "structure_from_learned_potential": {"lattice_angstrom": [[9.567, 5.524, 0.0], [-9.567, 5.524, 0.0], [0.0, 0.0, 46.31]], "sites_fractional": [["Ga", 0.0006, 0.5027, 0.605], ["Ga", 0.1684, 0.8299, 0.6056], ["Ga", 0.0008, 0.0032, 0.6065], ["Ga", 0.166, 0.3384, 0.606], ["Ga", 0.3332, 0.6637, 0.6058], ["Ga", 0.3337, 0.1689, 0.6046], ["Ga", 0.5011, 0.5028, 0.6055], ["Ga", 0.6654, 0.8358, 0.6077], ["Ga", 0.4998, 0.9974, 0.6035], ["Ga", 0.6719, 0.3417, 0.6082], ["Ga", 0.8426, 0.6717, 0.608], ["Ga", 0.8362, 0.173, 0.6045], ["N", 0.1696, 0.6664, 0.5913], ["N", 0.3326, 0.0012, 0.5921], ["N", 0.1669, 0.1698, 0.5922], ["N", 0.3361, 0.5009, 0.5912], ["N", 0.5005, 0.8314, 0.5913], ["N", 0.5033, 0.3354, 0.5926], ["N", 0.6717, 0.6708, 0.5943], ["N", 0.8322, 0.0007, 0.5927], ["N", 0.6656, 0.1715, 0.5928], ["N", 0.8329, 0.5029, 0.592], ["N", 0.0035, 0.8372, 0.5924], ["N", 0.0028, 0.3382, 0.591], ["Ga", 0.1673, 0.6665, 0.5496], ["Ga", 0.3326, 0.9998, 0.5496], ["Ga", 0.1663, 0.1671, 0.55], ["Ga", 0.3336, 0.5001, 0.5496], ["Ga", 0.5002, 0.8323, 0.5496], ["Ga", 0.5012, 0.3338, 0.55], ["Ga", 0.668, 0.6677, 0.5508], ["Ga", 0.8329, 0.9995, 0.5502], ["Ga", 0.6668, 0.1683, 0.55], ["Ga", 0.8328, 0.5003, 0.55], ["Ga", 0.0001, 0.8336, 0.5502], ["Ga", 0.001, 0.3344, 0.5494], ["N", 0.0, 0.5, 0.536], ["N", 0.1667, 0.8333, 0.536], ["N", 0.0, 0.0, 0.536], ["N", 0.1667, 0.3333, 0.536], ["N", 0.3333, 0.6667, 0.536], ["N", 0.3333, 0.1667, 0.536], ["N", 0.5, 0.5, 0.536], ["N", 0.6667, 0.8333, 0.536], ["N", 0.5, 0.0, 0.536], ["N", 0.6667, 0.3333, 0.536], ["N", 0.8333, 0.6667, 0.536], ["N", 0.8333, 0.1667, 0.536], ["Ga", 0.0, 0.5, 0.4937], ["Ga", 0.1667, 0.8333, 0.4937], ["Ga", 0.0, 0.0, 0.4937], ["Ga", 0.1667, 0.3333, 0.4937], ["Ga", 0.3333, 0.6667, 0.4937], ["Ga", 0.3333, 0.1667, 0.4937], ["Ga", 0.5, 0.5, 0.4937], ["Ga", 0.6667, 0.8333, 0.4937], ["Ga", 0.5, 0.0, 0.4937], ["Ga", 0.6667, 0.3333, 0.4937], ["Ga", 0.8333, 0.6667, 0.4937], ["Ga", 0.8333, 0.1667, 0.4937], ["N", 0.1667, 0.6667, 0.4799], ["N", 0.3333, 1.0, 0.4799], ["N", 0.1667, 0.1667, 0.4799], ["N", 0.3333, 0.5, 0.4799], ["N", 0.5, 0.8333, 0.4799], ["N", 0.5, 0.3333, 0.4799], ["N", 0.6667, 0.6667, 0.4799], ["N", 0.8333, 1.0, 0.4799], ["N", 0.6667, 0.1667, 0.4799], ["N", 0.8333, 0.5, 0.4799], ["N", 0.0, 0.8333, 0.4799], ["N", 1.0, 0.3333, 0.4799], ["Ga", 0.1667, 0.6667, 0.4376], ["Ga", 0.3333, 1.0, 0.4376], ["Ga", 0.1667, 0.1667, 0.4376], ["Ga", 0.3333, 0.5, 0.4376], ["Ga", 0.5, 0.8333, 0.4376], ["Ga", 0.5, 0.3333, 0.4376], ["Ga", 0.6667, 0.6667, 0.4376], ["Ga", 0.8333, 1.0, 0.4376], ["Ga", 0.6667, 0.1667, 0.4376], ["Ga", 0.8333, 0.5, 0.4376], ["Ga", 0.0, 0.8333, 0.4376], ["Ga", 1.0, 0.3333, 0.4376], ["N", 0.0, 0.5, 0.4238], ["N", 0.1667, 0.8333, 0.4238], ["N", 0.0, 0.0, 0.4238], ["N", 0.1667, 0.3333, 0.4238], ["N", 0.3333, 0.6667, 0.4238], ["N", 0.3333, 0.1667, 0.4238], ["N", 0.5, 0.5, 0.4238], ["N", 0.6667, 0.8333, 0.4238], ["N", 0.5, 0.0, 0.4238], ["N", 0.6667, 0.3333, 0.4238], ["N", 0.8333, 0.6667, 0.4238], ["N", 0.8333, 0.1667, 0.4238], ["Ga", 0.0, 0.5, 0.3815], ["Ga", 0.1667, 0.8333, 0.3815], ["Ga", 0.0, 0.0, 0.3815], ["Ga", 0.1667, 0.3333, 0.3815], ["Ga", 0.3333, 0.6667, 0.3815], ["Ga", 0.3333, 0.1667, 0.3815], ["Ga", 0.5, 0.5, 0.3815], ["Ga", 0.6667, 0.8333, 0.3815], ["Ga", 0.5, 0.0, 0.3815], ["Ga", 0.6667, 0.3333, 0.3815], ["Ga", 0.8333, 0.6667, 0.3815], ["Ga", 0.8333, 0.1667, 0.3815], ["N", 0.1667, 0.6667, 0.3677], ["N", 0.3333, 1.0, 0.3677], ["N", 0.1667, 0.1667, 0.3677], ["N", 0.3333, 0.5, 0.3677], ["N", 0.5, 0.8333, 0.3677], ["N", 0.5, 0.3333, 0.3677], ["N", 0.6667, 0.6667, 0.3677], ["N", 0.8333, 1.0, 0.3677], ["N", 0.6667, 0.1667, 0.3677], ["N", 0.8333, 0.5, 0.3677], ["N", 0.0, 0.8333, 0.3677], ["N", 1.0, 0.3333, 0.3677], ["H", 0.3333, 1.0, 0.3457], ["H", 0.1667, 0.1667, 0.3457], ["H", 0.3333, 0.5, 0.3457], ["H", 0.5, 0.8333, 0.3457], ["H", 0.6667, 0.6667, 0.3457], ["H", 0.6667, 0.1667, 0.3457], ["H", 0.8333, 0.5, 0.3457], ["H", 0.0, 0.8333, 0.3457], ["H", 1.0, 0.3333, 0.3457], ["Ga", 0.0029, 0.5064, 0.0004], ["Ga", 0.1684, 0.8301, 0.9987], ["Ga", 0.002, 0.0018, 0.9999], ["Ga", 0.1688, 0.344, 0.0036], ["Ga", 0.3346, 0.658, 0.9982], ["Ga", 0.338, 0.1684, 0.9992], ["Ga", 0.4967, 0.4936, 0.9989], ["Ga", 0.6674, 0.8334, 0.0035], ["Ga", 0.4996, 0.9952, 0.9994], ["Ga", 0.6655, 0.3362, 0.0013], ["Ga", 0.8342, 0.6669, 0.0033], ["Ga", 0.839, 0.1754, 1.0], ["N", 0.1726, 0.667, 0.0134], ["N", 0.3339, 0.9989, 0.013], ["N", 0.1689, 0.1708, 0.0119], ["N", 0.3413, 0.5023, 0.0159], ["N", 0.4977, 0.8302, 0.0141], ["N", 0.4996, 0.3325, 0.0148], ["N", 0.6635, 0.6621, 0.0142], ["N", 0.8367, 0.0059, 0.0138], ["N", 0.666, 0.1665, 0.0122], ["N", 0.8341, 0.5, 0.015], ["N", 0.0039, 0.8358, 0.0139], ["N", 0.998, 0.3377, 0.0156], ["Ga", 0.1681, 0.6668, 0.0556], ["Ga", 0.3334, 0.9997, 0.0554], ["Ga", 0.1676, 0.1671, 0.0556], ["Ga", 0.3356, 0.5017, 0.0569], ["Ga", 0.4984, 0.8324, 0.0561], ["Ga", 0.4996, 0.3336, 0.0564], ["Ga", 0.6651, 0.6648, 0.0565], ["Ga", 0.8344, 0.0016, 0.0562], ["Ga", 0.6663, 0.1663, 0.0556], ["Ga", 0.8337, 0.4995, 0.0568], ["Ga", 0.0016, 0.8341, 0.0562], ["Ga", 0.9992, 0.334, 0.057], ["N", 0.0, 0.5, 0.0699], ["N", 0.1667, 0.8333, 0.0699], ["N", 0.0, 0.0, 0.0699], ["N", 0.1667, 0.3333, 0.0699], ["N", 0.3333, 0.6667, 0.0699], ["N", 0.3333, 0.1667, 0.0699], ["N", 0.5, 0.5, 0.0699], ["N", 0.6667, 0.8333, 0.0699], ["N", 0.5, 0.0, 0.0699], ["N", 0.6667, 0.3333, 0.0699], ["N", 0.8333, 0.6667, 0.0699], ["N", 0.8333, 0.1667, 0.0699], ["Ga", 0.0, 0.5, 0.1122], ["Ga", 0.1667, 0.8333, 0.1122], ["Ga", 0.0, 0.0, 0.1122], ["Ga", 0.1667, 0.3333, 0.1122], ["Ga", 0.3333, 0.6667, 0.1122], ["Ga", 0.3333, 0.1667, 0.1122], ["Ga", 0.5, 0.5, 0.1122], ["Ga", 0.6667, 0.8333, 0.1122], ["Ga", 0.5, 0.0, 0.1122], ["Ga", 0.6667, 0.3333, 0.1122], ["Ga", 0.8333, 0.6667, 0.1122], ["Ga", 0.8333, 0.1667, 0.1122], ["N", 0.1667, 0.6667, 0.126], ["N", 0.3333, 1.0, 0.126], ["N", 0.1667, 0.1667, 0.126], ["N", 0.3333, 0.5, 0.126], ["N", 0.5, 0.8333, 0.126], ["N", 0.5, 0.3333, 0.126], ["N", 0.6667, 0.6667, 0.126], ["N", 0.8333, 1.0, 0.126], ["N", 0.6667, 0.1667, 0.126], ["N", 0.8333, 0.5, 0.126], ["N", 0.0, 0.8333, 0.126], ["N", 1.0, 0.3333, 0.126], ["Ga", 0.1667, 0.6667, 0.1682], ["Ga", 0.3333, 1.0, 0.1682], ["Ga", 0.1667, 0.1667, 0.1682], ["Ga", 0.3333, 0.5, 0.1682], ["Ga", 0.5, 0.8333, 0.1682], ["Ga", 0.5, 0.3333, 0.1682], ["Ga", 0.6667, 0.6667, 0.1682], ["Ga", 0.8333, 1.0, 0.1682], ["Ga", 0.6667, 0.1667, 0.1682], ["Ga", 0.8333, 0.5, 0.1682], ["Ga", 0.0, 0.8333, 0.1682], ["Ga", 1.0, 0.3333, 0.1682], ["N", 0.0, 0.5, 0.1821], ["N", 0.1667, 0.8333, 0.1821], ["N", 0.0, 0.0, 0.1821], ["N", 0.1667, 0.3333, 0.1821], ["N", 0.3333, 0.6667, 0.1821], ["N", 0.3333, 0.1667, 0.1821], ["N", 0.5, 0.5, 0.1821], ["N", 0.6667, 0.8333, 0.1821], ["N", 0.5, 0.0, 0.1821], ["N", 0.6667, 0.3333, 0.1821], ["N", 0.8333, 0.6667, 0.1821], ["N", 0.8333, 0.1667, 0.1821], ["Ga", 0.0, 0.5, 0.2243], ["Ga", 0.1667, 0.8333, 0.2243], ["Ga", 0.0, 0.0, 0.2243], ["Ga", 0.1667, 0.3333, 0.2243], ["Ga", 0.3333, 0.6667, 0.2243], ["Ga", 0.3333, 0.1667, 0.2243], ["Ga", 0.5, 0.5, 0.2243], ["Ga", 0.6667, 0.8333, 0.2243], ["Ga", 0.5, 0.0, 0.2243], ["Ga", 0.6667, 0.3333, 0.2243], ["Ga", 0.8333, 0.6667, 0.2243], ["Ga", 0.8333, 0.1667, 0.2243], ["N", 0.1667, 0.6667, 0.2382], ["N", 0.3333, 1.0, 0.2382], ["N", 0.1667, 0.1667, 0.2382], ["N", 0.3333, 0.5, 0.2382], ["N", 0.5, 0.8333, 0.2382], ["N", 0.5, 0.3333, 0.2382], ["N", 0.6667, 0.6667, 0.2382], ["N", 0.8333, 1.0, 0.2382], ["N", 0.6667, 0.1667, 0.2382], ["N", 0.8333, 0.5, 0.2382], ["N", 0.0, 0.8333, 0.2382], ["N", 1.0, 0.3333, 0.2382], ["H", 0.3333, 1.0, 0.2602], ["H", 0.1667, 0.1667, 0.2602], ["H", 0.3333, 0.5, 0.2602], ["H", 0.5, 0.8333, 0.2602], ["H", 0.6667, 0.6667, 0.2602], ["H", 0.6667, 0.1667, 0.2602], ["H", 0.8333, 0.5, 0.2602], ["H", 0.0, 0.8333, 0.2602], ["H", 1.0, 0.3333, 0.2602], ["Al", 0.5658, 0.7785, 0.8541], ["O", 0.088, 0.494, 0.9187], ["O", 0.5483, 0.7434, 0.8175], ["Al", 0.4346, 0.4532, 0.8817], ["O", 0.6866, 0.5735, 0.7193], ["O", 0.8186, 0.4109, 0.7235], ["O", 0.5911, 0.3181, 0.7612], ["O", 0.4845, 0.972, 0.6431], ["O", 0.9218, 0.4576, 0.7858], ["Sm", 0.8781, 0.3464, 0.6767], ["O", 0.3255, 0.4957, 0.9041], ["O", 0.2087, 0.6076, 0.7784], ["Sm", 0.6387, 0.6056, 0.8161], ["Al", 0.8887, 0.2315, 0.8562], ["Sm", 0.7478, 0.1009, 0.7313], ["Al", 0.7685, 0.9143, 0.8973], ["O", 0.8743, 0.2324, 0.9604], ["O", 0.4917, 0.4816, 0.6461], ["O", 0.2278, 0.8372, 0.7423], ["Al", 0.8211, 0.1174, 0.7918], ["Al", 0.7219, 0.4701, 0.744], ["Sm", 0.0791, 0.5249, 0.8193], ["Sm", 0.84, 0.0304, 0.67], ["O", 0.1408, 0.279, 0.9361], ["O", 0.1635, 0.0366, 0.9132], ["O", 0.5131, 0.9668, 0.9593], ["Sm", 0.015, 0.4488, 0.7453], ["O", 0.8729, 0.3666, 0.8408], ["O", 0.992, 0.5158, 0.6439], ["O", 0.7333, 0.5152, 0.8453], ["O", 0.7812, 0.7783, 0.9138], ["O", 0.9324, 0.2169, 0.7627], ["O", 0.8507, 0.1944, 0.6431], ["Al", 0.1056, 0.8982, 0.8883], ["O", 0.3732, 0.1682, 0.9603], ["O", 0.1942, 0.3608, 0.6451], ["O", 0.4199, 0.8784, 0.7889], ["Sm", 0.7075, 0.1195, 0.9273], ["O", 0.0994, 0.7572, 0.8004], ["Al", 0.3807, 0.9072, 0.7179], ["O", 0.3863, 0.1119, 0.7909], ["O", 0.4445, 0.4381, 0.9597], ["O", 0.648, 0.8472, 0.6487], ["O", 0.3942, 0.6585, 0.9587], ["O", 0.3285, 0.3156, 0.8577], ["O", 0.5268, 0.681, 0.7631], ["O", 0.3356, 0.1813, 0.6462], ["Al", 0.5058, 0.0613, 0.7775], ["O", 0.5452, 0.2214, 0.8415], ["Sm", 0.739, 0.7739, 0.7426], ["Al", 0.5466, 0.8204, 0.7851], ["O", 0.0769, 0.553, 0.694], ["Al", 0.3149, 0.4711, 0.9437], ["O", 0.2108, 0.4568, 0.733], ["Sm", 0.8201, 0.6561, 0.882], ["O", 0.6782, 0.1508, 0.7915], ["O", 0.752, 0.889, 0.8602], ["O", 0.1126, 0.0239, 0.7143], ["Sm", 0.3283, 0.1142, 0.8381], ["O", 0.7721, 0.5841, 0.7785], ["O", 0.311, 0.3516, 0.6935], ["O", 0.7656, 0.9279, 0.7125], ["Sm", 0.6626, 0.3157, 0.8787], ["Sm", 0.6801, 0.5461, 0.6718], ["O", 0.1614, 0.8124, 0.6451], ["O", 0.0358, 0.7369, 0.9071], ["Al", 0.1698, 0.4806, 0.8871], ["O", 0.8798, 0.112, 0.8277], ["O", 0.9792, 0.5341, 0.9604], ["Sm", 0.2611, 0.5386, 0.687], ["Al", 0.4817, 0.8268, 0.6601], ["Sm", 0.1412, 0.2279, 0.7248], ["Al", 0.8214, 0.8177, 0.9495], ["Al", 0.0433, 0.6651, 0.6669], ["O", 0.6846, 0.137, 0.6896], ["O", 0.6662, 0.3786, 0.962], ["O", 0.7993, 0.4881, 0.9102], ["O", 0.1913, 0.6169, 0.8639], ["O", 0.0362, 0.773, 0.6949], ["O", 0.6789, 0.8327, 0.9636], ["Sm", 0.521, 0.1458, 0.6688], ["Al", 0.8203, 0.519, 0.9467], ["O", 0.3515, 0.6685, 0.6455], ["O", 0.0723, 0.3183, 0.8676], ["O", 0.2871, 0.2767, 0.7594], ["O", 0.1757, 0.4499, 0.9709], ["O", 0.1831, 0.8157, 0.9597], ["Sm", 0.3391, 0.9945, 0.931], ["Al", 0.122, 0.6758, 0.9315], ["O", 0.5184, 0.0172, 0.7414], ["O", 0.8641, 0.8169, 0.8115], ["O", 0.0007, 0.0094, 0.6465], ["O", 0.4158, 0.7923, 0.6965], ["Al", 0.4272, 0.2763, 0.7752], ["O", 0.6168, 0.8998, 0.9137], ["Al", 0.0872, 0.8634, 0.7277], ["O", 0.2971, 0.7793, 0.9151], ["Al", 0.2387, 0.7779, 0.7778], ["O", 0.4677, 0.8493, 0.8635], ["O", 0.9563, 0.2281, 0.7023], ["O", 0.7712, 0.1907, 0.8848], ["Al", 0.1702, 0.2793, 0.8405], ["O", 0.978, 0.9766, 0.9598], ["O", 0.6761, 0.3579, 0.6508], ["Al", 0.0592, 0.0992, 0.9287], ["Sm", 0.1576, 0.9803, 0.6704], ["Sm", 0.324, 0.4845, 0.7748], ["O", 0.1842, 0.399, 0.8141], ["O", 0.2649, 0.9325, 0.8718], ["Al", 0.5241, 0.8191, 0.945], ["O", 0.9026, 0.0655, 0.9121], ["O", 0.8257, 0.6702, 0.9628], ["O", 0.5159, 0.3914, 0.905], ["O", 0.5546, 0.6149, 0.865], ["Al", 0.3057, 0.7917, 0.8765], ["Al", 0.9397, 0.743, 0.7885], ["Al", 0.0372, 0.3616, 0.9457], ["O", 0.9597, 0.8171, 0.7541], ["Al", 0.5066, 0.3167, 0.9398], ["O", 0.9721, 0.8692, 0.8654], ["Al", 0.3288, 0.3345, 0.6572], ["Al", 0.924, 0.9565, 0.8377], ["O", 0.8613, 0.6709, 0.6481], ["Sm", 0.7209, 0.3621, 0.8076], ["O", 0.4726, 0.4151, 0.7998], ["O", 0.7194, 0.9489, 0.7744], ["O", 0.1082, 0.0989, 0.8342], ["O", 0.5464, 0.1814, 0.9192], ["O", 0.3479, 0.0132, 0.6952]]}, "structure_after_r2scan": {"lattice_angstrom": [[9.567, 5.524, 0.0], [-9.567, 5.524, 0.0], [0.0, 0.0, 46.31]], "sites_fractional": [["Ga", 0.9951, 0.5034, 0.6047], ["Ga", 0.1672, 0.8265, 0.6043], ["Ga", 0.9989, 0.0047, 0.6048], ["Ga", 0.1654, 0.3374, 0.6063], ["Ga", 0.3299, 0.6628, 0.6049], ["Ga", 0.331, 0.165, 0.6031], ["Ga", 0.4988, 0.5007, 0.6064], ["Ga", 0.6595, 0.8327, 0.6064], ["Ga", 0.4978, 0.9995, 0.6041], ["Ga", 0.6679, 0.338, 0.6076], ["Ga", 0.8362, 0.6767, 0.6065], ["Ga", 0.834, 0.1701, 0.6038], ["N", 0.1652, 0.6623, 0.5905], ["N", 0.3305, 0.9984, 0.5912], ["N", 0.1662, 0.1711, 0.5913], ["N", 0.3348, 0.5001, 0.5915], ["N", 0.496, 0.8325, 0.5911], ["N", 0.5005, 0.3342, 0.5923], ["N", 0.6635, 0.6683, 0.5927], ["N", 0.828, 0.9977, 0.5918], ["N", 0.6643, 0.1702, 0.5923], ["N", 0.8283, 0.5045, 0.5919], ["N", 0.0044, 0.8384, 0.5918], ["N", 0.0016, 0.339, 0.5915], ["Ga", 0.1667, 0.6658, 0.5491], ["Ga", 0.3328, 0.9995, 0.5493], ["Ga", 0.1663, 0.1677, 0.5496], ["Ga", 0.3338, 0.4999, 0.5498], ["Ga", 0.4997, 0.8329, 0.5495], ["Ga", 0.5012, 0.3343, 0.5501], ["Ga", 0.666, 0.6668, 0.5504], ["Ga", 0.8321, 0.999, 0.5498], ["Ga", 0.6662, 0.1678, 0.55], ["Ga", 0.8321, 0.5005, 0.55], ["Ga", 0.0004, 0.8338, 0.5499], ["Ga", 0.0013, 0.3348, 0.5497], ["N", 0.0, 0.5, 0.536], ["N", 0.1667, 0.8333, 0.536], ["N", 0.0, 0.0, 0.536], ["N", 0.1667, 0.3333, 0.536], ["N", 0.3333, 0.6667, 0.536], ["N", 0.3333, 0.1667, 0.536], ["N", 0.5, 0.5, 0.536], ["N", 0.6667, 0.8333, 0.536], ["N", 0.5, 0.0, 0.536], ["N", 0.6667, 0.3333, 0.536], ["N", 0.8333, 0.6667, 0.536], ["N", 0.8333, 0.1667, 0.536], ["Ga", 0.0, 0.5, 0.4937], ["Ga", 0.1667, 0.8333, 0.4937], ["Ga", 0.0, 0.0, 0.4937], ["Ga", 0.1667, 0.3333, 0.4937], ["Ga", 0.3333, 0.6667, 0.4937], ["Ga", 0.3333, 0.1667, 0.4937], ["Ga", 0.5, 0.5, 0.4937], ["Ga", 0.6667, 0.8333, 0.4937], ["Ga", 0.5, 0.0, 0.4937], ["Ga", 0.6667, 0.3333, 0.4937], ["Ga", 0.8333, 0.6667, 0.4937], ["Ga", 0.8333, 0.1667, 0.4937], ["N", 0.1667, 0.6667, 0.4799], ["N", 0.3333, 1.0, 0.4799], ["N", 0.1667, 0.1667, 0.4799], ["N", 0.3333, 0.5, 0.4799], ["N", 0.5, 0.8333, 0.4799], ["N", 0.5, 0.3333, 0.4799], ["N", 0.6667, 0.6667, 0.4799], ["N", 0.8333, 1.0, 0.4799], ["N", 0.6667, 0.1667, 0.4799], ["N", 0.8333, 0.5, 0.4799], ["N", 0.0, 0.8333, 0.4799], ["N", 1.0, 0.3333, 0.4799], ["Ga", 0.1667, 0.6667, 0.4376], ["Ga", 0.3333, 1.0, 0.4376], ["Ga", 0.1667, 0.1667, 0.4376], ["Ga", 0.3333, 0.5, 0.4376], ["Ga", 0.5, 0.8333, 0.4376], ["Ga", 0.5, 0.3333, 0.4376], ["Ga", 0.6667, 0.6667, 0.4376], ["Ga", 0.8333, 1.0, 0.4376], ["Ga", 0.6667, 0.1667, 0.4376], ["Ga", 0.8333, 0.5, 0.4376], ["Ga", 0.0, 0.8333, 0.4376], ["Ga", 1.0, 0.3333, 0.4376], ["N", 0.0, 0.5, 0.4238], ["N", 0.1667, 0.8333, 0.4238], ["N", 0.0, 0.0, 0.4238], ["N", 0.1667, 0.3333, 0.4238], ["N", 0.3333, 0.6667, 0.4238], ["N", 0.3333, 0.1667, 0.4238], ["N", 0.5, 0.5, 0.4238], ["N", 0.6667, 0.8333, 0.4238], ["N", 0.5, 0.0, 0.4238], ["N", 0.6667, 0.3333, 0.4238], ["N", 0.8333, 0.6667, 0.4238], ["N", 0.8333, 0.1667, 0.4238], ["Ga", 0.0, 0.5, 0.3815], ["Ga", 0.1667, 0.8333, 0.3815], ["Ga", 0.0, 0.0, 0.3815], ["Ga", 0.1667, 0.3333, 0.3815], ["Ga", 0.3333, 0.6667, 0.3815], ["Ga", 0.3333, 0.1667, 0.3815], ["Ga", 0.5, 0.5, 0.3815], ["Ga", 0.6667, 0.8333, 0.3815], ["Ga", 0.5, 0.0, 0.3815], ["Ga", 0.6667, 0.3333, 0.3815], ["Ga", 0.8333, 0.6667, 0.3815], ["Ga", 0.8333, 0.1667, 0.3815], ["N", 0.1667, 0.6667, 0.3677], ["N", 0.3333, 1.0, 0.3677], ["N", 0.1667, 0.1667, 0.3677], ["N", 0.3333, 0.5, 0.3677], ["N", 0.5, 0.8333, 0.3677], ["N", 0.5, 0.3333, 0.3677], ["N", 0.6667, 0.6667, 0.3677], ["N", 0.8333, 1.0, 0.3677], ["N", 0.6667, 0.1667, 0.3677], ["N", 0.8333, 0.5, 0.3677], ["N", 0.0, 0.8333, 0.3677], ["N", 1.0, 0.3333, 0.3677], ["H", 0.3333, 1.0, 0.3457], ["H", 0.1667, 0.1667, 0.3457], ["H", 0.3333, 0.5, 0.3457], ["H", 0.5, 0.8333, 0.3457], ["H", 0.6667, 0.6667, 0.3457], ["H", 0.6667, 0.1667, 0.3457], ["H", 0.8333, 0.5, 0.3457], ["H", 0.0, 0.8333, 0.3457], ["H", 1.0, 0.3333, 0.3457], ["Ga", 0.0036, 0.5043, 0.0003], ["Ga", 0.1683, 0.8276, 0.9989], ["Ga", 0.0022, 0.9996, 0.0001], ["Ga", 0.1697, 0.3423, 0.0038], ["Ga", 0.3357, 0.6566, 0.9986], ["Ga", 0.3379, 0.1669, 0.9986], ["Ga", 0.4979, 0.4923, 0.999], ["Ga", 0.6672, 0.8321, 0.004], ["Ga", 0.4984, 0.9928, 0.9996], ["Ga", 0.6655, 0.3332, 0.0016], ["Ga", 0.8336, 0.6639, 0.0032], ["Ga", 0.8408, 0.1733, 0.0012], ["N", 0.1732, 0.6645, 0.0137], ["N", 0.3337, 0.9978, 0.0131], ["N", 0.1689, 0.1691, 0.012], ["N", 0.3421, 0.5005, 0.016], ["N", 0.4979, 0.8286, 0.0145], ["N", 0.4998, 0.3305, 0.0148], ["N", 0.6641, 0.661, 0.0145], ["N", 0.8374, 0.0036, 0.0143], ["N", 0.6665, 0.164, 0.0125], ["N", 0.8342, 0.4979, 0.0151], ["N", 0.0032, 0.8331, 0.0139], ["N", 0.0002, 0.3375, 0.0161], ["Ga", 0.1681, 0.6664, 0.0557], ["Ga", 0.3333, 0.9996, 0.0554], ["Ga", 0.1676, 0.1669, 0.0556], ["Ga", 0.3357, 0.5016, 0.0569], ["Ga", 0.4983, 0.8323, 0.0563], ["Ga", 0.4995, 0.3334, 0.0563], ["Ga", 0.6651, 0.6645, 0.0565], ["Ga", 0.8345, 0.0013, 0.0564], ["Ga", 0.6662, 0.1659, 0.0556], ["Ga", 0.8337, 0.4994, 0.0567], ["Ga", 0.0013, 0.8336, 0.0561], ["Ga", 0.9997, 0.3344, 0.0572], ["N", 0.0, 0.5, 0.0699], ["N", 0.1667, 0.8333, 0.0699], ["N", 0.0, 0.0, 0.0699], ["N", 0.1667, 0.3333, 0.0699], ["N", 0.3333, 0.6667, 0.0699], ["N", 0.3333, 0.1667, 0.0699], ["N", 0.5, 0.5, 0.0699], ["N", 0.6667, 0.8333, 0.0699], ["N", 0.5, 0.0, 0.0699], ["N", 0.6667, 0.3333, 0.0699], ["N", 0.8333, 0.6667, 0.0699], ["N", 0.8333, 0.1667, 0.0699], ["Ga", 0.0, 0.5, 0.1122], ["Ga", 0.1667, 0.8333, 0.1122], ["Ga", 0.0, 0.0, 0.1122], ["Ga", 0.1667, 0.3333, 0.1122], ["Ga", 0.3333, 0.6667, 0.1122], ["Ga", 0.3333, 0.1667, 0.1122], ["Ga", 0.5, 0.5, 0.1122], ["Ga", 0.6667, 0.8333, 0.1122], ["Ga", 0.5, 0.0, 0.1122], ["Ga", 0.6667, 0.3333, 0.1122], ["Ga", 0.8333, 0.6667, 0.1122], ["Ga", 0.8333, 0.1667, 0.1122], ["N", 0.1667, 0.6667, 0.126], ["N", 0.3333, 1.0, 0.126], ["N", 0.1667, 0.1667, 0.126], ["N", 0.3333, 0.5, 0.126], ["N", 0.5, 0.8333, 0.126], ["N", 0.5, 0.3333, 0.126], ["N", 0.6667, 0.6667, 0.126], ["N", 0.8333, 1.0, 0.126], ["N", 0.6667, 0.1667, 0.126], ["N", 0.8333, 0.5, 0.126], ["N", 0.0, 0.8333, 0.126], ["N", 1.0, 0.3333, 0.126], ["Ga", 0.1667, 0.6667, 0.1682], ["Ga", 0.3333, 1.0, 0.1682], ["Ga", 0.1667, 0.1667, 0.1682], ["Ga", 0.3333, 0.5, 0.1682], ["Ga", 0.5, 0.8333, 0.1682], ["Ga", 0.5, 0.3333, 0.1682], ["Ga", 0.6667, 0.6667, 0.1682], ["Ga", 0.8333, 1.0, 0.1682], ["Ga", 0.6667, 0.1667, 0.1682], ["Ga", 0.8333, 0.5, 0.1682], ["Ga", 0.0, 0.8333, 0.1682], ["Ga", 1.0, 0.3333, 0.1682], ["N", 0.0, 0.5, 0.1821], ["N", 0.1667, 0.8333, 0.1821], ["N", 0.0, 0.0, 0.1821], ["N", 0.1667, 0.3333, 0.1821], ["N", 0.3333, 0.6667, 0.1821], ["N", 0.3333, 0.1667, 0.1821], ["N", 0.5, 0.5, 0.1821], ["N", 0.6667, 0.8333, 0.1821], ["N", 0.5, 0.0, 0.1821], ["N", 0.6667, 0.3333, 0.1821], ["N", 0.8333, 0.6667, 0.1821], ["N", 0.8333, 0.1667, 0.1821], ["Ga", 0.0, 0.5, 0.2243], ["Ga", 0.1667, 0.8333, 0.2243], ["Ga", 0.0, 0.0, 0.2243], ["Ga", 0.1667, 0.3333, 0.2243], ["Ga", 0.3333, 0.6667, 0.2243], ["Ga", 0.3333, 0.1667, 0.2243], ["Ga", 0.5, 0.5, 0.2243], ["Ga", 0.6667, 0.8333, 0.2243], ["Ga", 0.5, 0.0, 0.2243], ["Ga", 0.6667, 0.3333, 0.2243], ["Ga", 0.8333, 0.6667, 0.2243], ["Ga", 0.8333, 0.1667, 0.2243], ["N", 0.1667, 0.6667, 0.2382], ["N", 0.3333, 1.0, 0.2382], ["N", 0.1667, 0.1667, 0.2382], ["N", 0.3333, 0.5, 0.2382], ["N", 0.5, 0.8333, 0.2382], ["N", 0.5, 0.3333, 0.2382], ["N", 0.6667, 0.6667, 0.2382], ["N", 0.8333, 1.0, 0.2382], ["N", 0.6667, 0.1667, 0.2382], ["N", 0.8333, 0.5, 0.2382], ["N", 0.0, 0.8333, 0.2382], ["N", 1.0, 0.3333, 0.2382], ["H", 0.3333, 1.0, 0.2602], ["H", 0.1667, 0.1667, 0.2602], ["H", 0.3333, 0.5, 0.2602], ["H", 0.5, 0.8333, 0.2602], ["H", 0.6667, 0.6667, 0.2602], ["H", 0.6667, 0.1667, 0.2602], ["H", 0.8333, 0.5, 0.2602], ["H", 0.0, 0.8333, 0.2602], ["H", 1.0, 0.3333, 0.2602], ["Al", 0.5594, 0.767, 0.8563], ["O", 0.072, 0.4711, 0.9194], ["O", 0.5336, 0.7295, 0.82], ["Al", 0.4265, 0.4428, 0.8827], ["O", 0.6786, 0.5699, 0.7195], ["O", 0.8165, 0.4167, 0.7195], ["O", 0.5819, 0.3041, 0.7556], ["O", 0.4769, 0.9787, 0.6438], ["O", 0.9106, 0.4391, 0.7835], ["Sm", 0.8758, 0.3391, 0.6752], ["O", 0.3173, 0.4857, 0.9048], ["O", 0.1984, 0.585, 0.7772], ["Sm", 0.6291, 0.592, 0.8153], ["Al", 0.8781, 0.2094, 0.8559], ["Sm", 0.7379, 0.092, 0.7322], ["Al", 0.7653, 0.9192, 0.898], ["O", 0.8809, 0.2281, 0.9622], ["O", 0.4908, 0.4735, 0.6474], ["O", 0.2144, 0.8046, 0.7411], ["Al", 0.8151, 0.0999, 0.7921], ["Al", 0.7173, 0.4644, 0.7423], ["Sm", 0.0657, 0.5064, 0.8198], ["Sm", 0.8259, 0.0111, 0.6695], ["O", 0.1469, 0.2669, 0.9371], ["O", 0.1484, 0.0214, 0.9112], ["O", 0.509, 0.9614, 0.96], ["Sm", 0.0154, 0.433, 0.7428], ["O", 0.8545, 0.3386, 0.8399], ["O", 0.9738, 0.5227, 0.6434], ["O", 0.7269, 0.4991, 0.8443], ["O", 0.7817, 0.7859, 0.9147], ["O", 0.9332, 0.1977, 0.7641], ["O", 0.8527, 0.1873, 0.6421], ["Al", 0.0889, 0.875, 0.8884], ["O", 0.3683, 0.1648, 0.9598], ["O", 0.2019, 0.3568, 0.6453], ["O", 0.4103, 0.8537, 0.7874], ["Sm", 0.7045, 0.1232, 0.9296], ["O", 0.0956, 0.7394, 0.8009], ["Al", 0.3659, 0.8848, 0.7174], ["O", 0.3804, 0.0885, 0.7885], ["O", 0.4494, 0.4373, 0.9599], ["O", 0.6312, 0.843, 0.6465], ["O", 0.3968, 0.6544, 0.9595], ["O", 0.3229, 0.3057, 0.8588], ["O", 0.5286, 0.6592, 0.7671], ["O", 0.3294, 0.1648, 0.644], ["Al", 0.4947, 0.0333, 0.7765], ["O", 0.5309, 0.1961, 0.8399], ["Sm", 0.7462, 0.7703, 0.7449], ["Al", 0.5395, 0.8002, 0.7869], ["O", 0.1012, 0.537, 0.6914], ["Al", 0.319, 0.4691, 0.9443], ["O", 0.2189, 0.4378, 0.7322], ["Sm", 0.7914, 0.6369, 0.8835], ["O", 0.67, 0.1314, 0.7881], ["O", 0.7468, 0.8767, 0.8613], ["O", 0.0694, 0.9787, 0.7113], ["Sm", 0.3109, 0.0842, 0.8366], ["O", 0.7664, 0.5693, 0.7773], ["O", 0.3098, 0.3091, 0.6931], ["O", 0.7529, 0.9164, 0.7135], ["Sm", 0.6609, 0.3005, 0.8765], ["Sm", 0.7031, 0.5466, 0.6717], ["O", 0.1691, 0.7996, 0.6435], ["O", 0.0253, 0.723, 0.9093], ["Al", 0.1577, 0.4638, 0.8882], ["O", 0.8683, 0.0911, 0.8278], ["O", 0.9787, 0.537, 0.9613], ["Sm", 0.2917, 0.5258, 0.6871], ["Al", 0.4698, 0.8276, 0.6586], ["Sm", 0.1265, 0.196, 0.7249], ["Al", 0.8185, 0.8136, 0.9503], ["Al", 0.0849, 0.655, 0.6675], ["O", 0.6784, 0.1215, 0.6882], ["O", 0.6663, 0.3664, 0.962], ["O", 0.7951, 0.4721, 0.9112], ["O", 0.1804, 0.5994, 0.8651], ["O", 0.0259, 0.7339, 0.6928], ["O", 0.6789, 0.833, 0.9642], ["Sm", 0.5064, 0.1468, 0.6743], ["Al", 0.8184, 0.5125, 0.947], ["O", 0.3381, 0.6681, 0.6445], ["O", 0.0606, 0.3027, 0.8681], ["O", 0.2725, 0.2438, 0.7607], ["O", 0.1766, 0.4439, 0.9704], ["O", 0.1805, 0.8088, 0.9604], ["Sm", 0.3281, 0.983, 0.9291], ["Al", 0.1131, 0.6624, 0.9331], ["O", 0.5011, 0.0014, 0.7398], ["O", 0.8608, 0.8064, 0.8093], ["O", 0.0033, 0.0249, 0.6439], ["O", 0.4149, 0.7852, 0.6954], ["Al", 0.4217, 0.2514, 0.7727], ["O", 0.6109, 0.8966, 0.9143], ["Al", 0.0778, 0.8331, 0.725], ["O", 0.286, 0.756, 0.9164], ["Al", 0.2284, 0.7543, 0.7771], ["O", 0.4575, 0.8346, 0.865], ["O", 0.9499, 0.225, 0.7049], ["O", 0.7572, 0.1611, 0.8837], ["Al", 0.1628, 0.2645, 0.8424], ["O", 0.9767, 0.9702, 0.9602], ["O", 0.6724, 0.3466, 0.6489], ["Al", 0.0553, 0.089, 0.9288], ["Sm", 0.1321, 0.9545, 0.6667], ["Sm", 0.3171, 0.4592, 0.7759], ["O", 0.1772, 0.3812, 0.8156], ["O", 0.2521, 0.9094, 0.8734], ["Al", 0.5232, 0.816, 0.9458], ["O", 0.9028, 0.0681, 0.9128], ["O", 0.8161, 0.6613, 0.9628], ["O", 0.5194, 0.3953, 0.9058], ["O", 0.5508, 0.6045, 0.8667], ["Al", 0.295, 0.7709, 0.8781], ["Al", 0.936, 0.7239, 0.7884], ["Al", 0.041, 0.3433, 0.9457], ["O", 0.9647, 0.7936, 0.7538], ["Al", 0.5063, 0.3112, 0.9396], ["O", 0.9625, 0.8432, 0.8634], ["Al", 0.329, 0.3162, 0.6564], ["Al", 0.9158, 0.9386, 0.8375], ["O", 0.8385, 0.7142, 0.6449], ["Sm", 0.7012, 0.3436, 0.8049], ["O", 0.4753, 0.3836, 0.7991], ["O", 0.7093, 0.9301, 0.7759], ["O", 0.0966, 0.0848, 0.8355], ["O", 0.5376, 0.1774, 0.9187], ["O", 0.3171, 0.9824, 0.6962]]}, "definitions": "The barrier for holes is the channel's valence edge less the insulator's, and that for electrons is the insulator's conduction edge less the channel's. By our own rule, the glass's valence edge passes over one filled level for every 20 anions, which in oxides usually puts it 0.2 to 0.7 eV under the highest, and with nitrogen can put it further. Its conduction edge passes over up to as many empty levels that are spread over fewer than ten atoms.", "run_times": ["r²SCAN and HSE06 on the channel's crystal in our DFT code (4 atoms): 11 s on 16 vCPUs (Intel Xeon).", "melt, quench and vibrations of the glass with PET-MAD, 6 runs (110 atoms): 822 to 924 s each on 4 vCPUs (Intel Xeon).", "r²SCAN relaxation of the glass in our DFT code, 6 runs (110 atoms): 108 to 467 s each on 16 vCPUs (AMD EPYC, Intel Xeon).", "levels of the glass in our DFT code, once with HSE06 and twice with dielectric-dependent PBE0, 6 runs (110 atoms): 284 to 416 s each on 16 vCPUs (Intel Xeon).", "melt and quench of the insulator on the channel with PET-MAD, 10 runs (297 atoms): 1,193 to 1,898 s each on 16 vCPUs (AMD EPYC).", "r²SCAN relaxation of the stack in our DFT code, 10 runs (387 atoms): 485 to 856 s each on 16 vCPUs (AMD EPYC, Intel Xeon)."]}